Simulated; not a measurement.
{"formula": "Y3Pd2Ga7", "space_group": "Cmmm", "property": "electric field gradients and quadrupole couplings", "method": {"name": "r²SCAN", "program": "our DFT code", "known_error": "In our tests on 74 crystals, 83 quadrupole couplings of various elements lay typically 10% from the measured ones, and within 25% four times in five, though small ones can be far off."}, "notes": ["The gradients are for atoms at rest. Vzz is the tensor's principal value of largest size. A coupling is the size of eQVzz/h, for the isotope's tabulated quadrupole moment Q (Stone, IAEA, INDC(NDS)-0833, 2021). A site's number counts its element's sites in the structure's order.", "The gradient at Pd is what is left of large parts that cancel. In our repeats of gradients over 0.3 × 10²¹ V/m² that passed our other checks, our DFT code's and VASP's sizes differed by over a quarter at 3 of 36 sites of Pd and 12 of 55 of Pt."], "caution": "Some of these results are doubtful; see the notes after them.", "structure": {"cell": {"a": 4.182, "b": 26.491, "c": 4.192}, "sites": [["Y", "2a", 0, 0, 0], ["Y", "4j", 0, 0.3174, 0.5], ["Pd", "4i", 0, 0.1319, 0], ["Ga", "2c", 0.5, 0, 0.5], ["Ga", "4i", 0, 0.2249, 0], ["Ga", "4i", 0, 0.4186, 0], ["Ga", "4j", 0, 0.0813, 0.5]], "relaxed_in": "r²SCAN", "starting_structure": "a calculated one from the Alexandria database"}, "values": {"sites": {"Y1": {"Vzz_1e21_V_per_m2": 1.16, "asymmetry": 0.11}, "Y2": {"Vzz_1e21_V_per_m2": 1.88, "asymmetry": 0.07}, "Pd": {"Vzz_1e21_V_per_m2": -4.4, "asymmetry": 0.23, "isotope": "105Pd", "quadrupole_coupling_size_MHz": 70.2, "highest_NQR_line_MHz": 20.9}, "Ga1": {"Vzz_1e21_V_per_m2": 5.88, "asymmetry": 0.03, "Vzz_axis": "along b", "isotope": "69Ga", "quadrupole_coupling_size_MHz": 24.3, "highest_NQR_line_MHz": 12.2}, "Ga2": {"Vzz_1e21_V_per_m2": -3.93, "asymmetry": 0.62, "Vzz_axis": "along b (towards a neighbouring Pd)", "isotope": "69Ga", "quadrupole_coupling_size_MHz": 16.2, "highest_NQR_line_MHz": 8.61}, "Ga3": {"Vzz_1e21_V_per_m2": 9.6, "asymmetry": 0.18, "Vzz_axis": "along c", "isotope": "69Ga", "quadrupole_coupling_size_MHz": 39.7, "highest_NQR_line_MHz": 19.9}, "Ga4": {"Vzz_1e21_V_per_m2": 9.77, "asymmetry": 0.29, "Vzz_axis": "along a", "isotope": "69Ga", "quadrupole_coupling_size_MHz": 40.4, "highest_NQR_line_MHz": 20.5}}}, "ground_state": {"method": "r²SCAN", "program": "our DFT code", "energy_above_hull_meV_per_atom": 48, "magnetic_order": "none"}, "notes_on_the_results": {"notes": ["By Löwdin's projections, Ga1's p orbital along the axis of Vzz holds 0.59 electrons, and the two across it 0.72 each on average; Ga3's p orbital along the axis of Vzz holds 0.59 electrons, and the two across it 0.79 each on average; Ga4's p orbital along the axis of Vzz holds 0.59 electrons, and the two across it 0.79 each on average. These counts move charge from anions to cations, so they compare only between sites with like neighbours, and to about 0.03 electron. In our tests an imbalance of under 0.2 electron followed the gradient poorly.", "At Y1, Y2 and Pd, a coarser mesh of k-points may change the gradient by up to a quarter, or by 0.04 × 10²¹ V/m² where it is small."]}, "run_times": {"this_property": ["Our DFT code, r²SCAN single point with electric field gradients, 2 runs (12 atoms): 13 s (480 k-points) and 28 s (810 k-points) on 16 vCPUs (Intel Xeon).", "Our DFT code, r²SCAN single point (12 atoms, 480 k-points): 26 s on 16 vCPUs (Intel Xeon).", "Together these used 18 vCPU-minutes."]}}